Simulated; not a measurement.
{"formula": "LaRu4P12", "space_group": "Im-3", "property": "surface energy and work function", "of": {"face": "(1 1 0)", "terminations": ["2 P, with Ru2P2 at 0.81 Å beneath it as cut", "P, with 2 P at 0.40 Å beneath it as cut"]}, "method": {"name": "r²SCAN on a slab", "program": "dft", "known_error": "In our r²SCAN tests, work functions were 0.2 eV too low on average and up to 0.7 (37 faces of 16 crystals), and five elements' mean surface energies within 21% of measurement; compounds' are untested."}, "notes": ["The surface stress is rough: in our test on one face of a metal, it went from 0.8 to 1.9 N/m with the mesh and the thickness.", "The cut breaks 8.7 Ru–P (2.36 Å), 6.5 La–P (3.12 Å), 4.3 La–Ru (3.50 Å) and 4.3 P–P (2.29 to 2.33 Å) bonds per nm², for the two new faces together.", "The slab's two sides differ, so its energy and stress are their means, and any pair of numbers is in the order of the terminations.", "The slab is bare and stoichiometric. A learned potential (PET-OMat) chose its cut and starting positions, from which r²SCAN relaxed it, with its middle held. A reconstruction may have been missed, and no other thickness was tried."], "values": {"mean_surface_energy_J_per_m2": 1.57, "work_function_eV": [4.81, 4.56], "mean_tensile_surface_stress_averaged_over_directions_N_per_m": -0.3, "outer_atoms_move_out_from_slab_middle_A": [{"P": -0.17}, {"P": -0.28}]}, "structure": {"cell": {"a": 8.085}, "sites": [["La", "2a", 0, 0, 0], ["Ru", "8c", 0.25, 0.25, 0.25], ["P", "24g", 0, 0.1439, 0.3583]], "relaxed_in": "r²SCAN", "starting_structure": "a calculated one from the Materials Project", "slab": {"atoms": 34, "thickness_A": 11.4, "surface_cell": {"a": 7.0, "b": 7.0, "gamma": 109.5}}}, "ground_state": {"method": "r²SCAN", "program": "dft", "energy_above_hull_meV_per_atom": 0, "magnetic_order": "none"}, "notes_on_the_results": {"notes": ["Another cut of this face gives 1.65 J/m², as the mean of its two sides."]}, "run_times": {"this_property": ["The learned potential PET-OMat, first guess at the structure, which DFT may not use (17 atoms): 10 s on 4 vCPUs (AMD EPYC).", "The learned potential PET-OMat, screening and relaxations of candidate slabs, 4 runs: from 60 s (at most 112 atoms, 1 face) to 3.7 min (at most 200 atoms, 1 face) on 16 vCPUs (AMD EPYC), summing to 9.7 min.", "r²SCAN relaxation in a fixed cell, 5 runs (cell with vacuum): from 44 s (34 atoms, 36 k-points, 6 steps) to 5.7 min (68 atoms, 24 k-points, 14 steps) on 16 vCPUs (AMD EPYC), summing to 14 min.", "r²SCAN single point, 9 runs: from 39 s (17 atoms, 800 k-points) to 2.2 min (68 atoms, 40 k-points, cell with vacuum) on 16 vCPUs (AMD EPYC), summing to 12 min.", "Together these used 9.5 vCPU-hours.", "These runs were for 5 cuts of its faces together."]}}